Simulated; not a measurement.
{"formula": "LiScSi2O6", "space_group": "C2/c", "property": "orbital make-up of the electronic states", "method": {"name": "r²SCAN, with Löwdin's projections of the states", "program": "our DFT code", "known_error": "In our tests on 61 crystals, our DFT code and VASP agreed within 0.05 eV on a centre and 1 point on a share nine times in ten, but another choice of orbitals often changes a share by 10 to 60% of itself, and typically moves a centre by 0.1 eV, or by 0.3 for an early metal's d and 0.7 for a metal's p."}, "notes": ["Our DFT code projects the states on free atoms' orbitals, made orthogonal by Löwdin's method, and our own script averages over energy, so counts and shares are approximate.", "A shell's centre is the mean energy of the middle 80% of its filled states, over all its element's atoms, and its marks are the means around their 10% and 90% points. Its count includes its share of the bonds, so a formally empty shell has one too.", "What a shell has below the lowest energy that is counted, as in the 2s bands of N, O and F, is left out, so its count can be short.", "Energies are from the valence-band top, and states are counted down to −12 eV. A shell may have gaps between its marks, so its centre is a mean and needn't be a level. Weight in a distant band can pull a mark far out, and the centre too.", "The shares of the highest filled and the lowest empty state are means over any states that are degenerate with them. Those within 0.3 eV can differ, since a flatter band nearby can outweigh that state.", "The rest of the states lies in shells that aren't named, such as most elements' outer s, or in no orbital, as between the atoms. Most metals' empty p shells aren't projected on, so their neighbours' counts and shares take in part of that weight.", "The d shell of Sc is wide enough to take in part of the neighbours' states, so its weight in the filled states can be too high.", "The remaining notes are on the crystal's structure and ground state.", "The gap in r²SCAN is typically 20 to 30% too narrow, by our tests."], "values": {"filled_shells": {"Sc 3d": {"electrons_per_atom": 1.2, "centre_eV": -2.61, "lower_mark_eV": -4.6, "upper_mark_eV": -0.7}, "Si 3p": {"electrons_per_atom": 0.9, "centre_eV": -4.05, "lower_mark_eV": -6.3, "upper_mark_eV": -1.7}, "O 2p": {"electrons_per_atom": 5.1, "centre_eV": -2.23, "lower_mark_eV": -5.4, "upper_mark_eV": -0.4}}, "shares_within_0.3_eV_of_the_valence_band_top_percent": {"O 2p": 96, "Sc 3d": 1, "Si 3p": 1, "the rest": 2}, "shares_within_0.3_eV_of_the_conduction_band_bottom_percent": {"Sc 3d": 88, "O 2p": 7, "Si 3p": 1, "the rest": 3}, "shares_of_the_highest_filled_state_percent": {"O 2p": 98, "Sc 3d": 1, "the rest": 1}, "shares_of_the_lowest_empty_state_percent": {"Sc 3d": 88, "O 2p": 6, "Si 3p": 2, "the rest": 4}}, "structure": {"cell": {"a": 9.783, "b": 8.986, "c": 5.359, "beta": 110.36}, "sites": [["Li", "4e", 0, 0.2545, 0.25], ["Sc", "4e", 0, 0.6065, 0.25], ["Si", "8f", 0.2002, 0.0866, 0.7225], ["O", "8f", 0.1212, 0.4159, 0.1583], ["O", "8f", 0.1279, 0.2483, 0.6499], ["O", "8f", 0.1455, 0.0102, 0.948]], "relaxed_in": "r²SCAN", "starting_structure": "a measured one from the Crystallography Open Database"}, "ground_state": {"method": "r²SCAN", "program": "our DFT code", "energy_above_hull_meV_per_atom": 0, "magnetic_order": "none"}, "run_times": {"this_property": ["Our DFT code, r²SCAN single point with density of states (20 atoms, 80 k-points, 891-point k-mesh for the density of states): 23 s on 16 vCPUs (AMD EPYC)."]}}